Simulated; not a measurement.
{"formula": "Ca3PdAu2Sn3", "space_group": "P-62m", "property": "optical response and colour of a metal", "method": {"name": "r²SCAN", "program": "dft", "known_error": "In our tests on 21 metals, its reflectance near 633 nm missed the measured one by 4 percentage points in the median, but by 19 to 28 in copper, TiN and AuAl₂, and in an earlier test by 38 in VN."}, "notes": ["The spectrum is that of independent particles, without local fields or spin–orbit coupling. The free electrons' damping isn't calculated, but taken as 0.1 eV. The transitions between bands are smeared by 0.1 eV, and their lifetimes, which would smooth peaks and dips, are left out.", "A reflectance is a flat surface's at normal incidence, and the colour is that of its mirror reflection in daylight. They and ε are means over polarisations. The film is free-standing and has that mean ε, and the sunlight is AM1.5G. The sphere is far smaller than the wavelength, and a value for a range is a mean over photon energy.", "r²SCAN puts the filled d bands of Au too high, so any transitions from them begin too low, in a true metal by some tenths of an eV.", "The lowest plasmon is taken as the first energy at which ε₁ rises through zero with an ε₂ under 2, or under 5 if that zero is sharp. The strongest peak of energy loss can lie far higher. Over 8 eV ε₁ often grazes zero, so the plasmon can be many eV wide, and another zero could have counted. Its energy hasn't been tested against measurement."], "values": {"unscreened_plasma_energy_of_free_electrons_eV": 3.99, "least_unscreened_plasma_energy_over_polarisations_eV": 3.91, "polarisation_of_plasmon_and_onset": "none, as they are those of the mean ε", "lowest_plasmon_eV": 12.39, "interband_onset_eV": null, "reflectance_percent": {"450 nm": 49, "550 nm": 55, "633 nm": 58, "650 nm": 59}, "permittivity_at_633_nm": {"ε1": -7.6, "ε2": 21}, "interband_ε2": {"0.5 eV": 21, "0.75 eV": 27, "1 eV": 30, "1.25 eV": 19, "1.5 eV": 29, "2 eV": 19, "3 eV": 9.6, "5 eV": 6.7}, "plasmonic_quality_−ε1/ε2_at_633_nm": 0.37, "colour_CIELAB": {"L*": 79, "a*": -1, "b*": 5, "C*": 5}, "sunlight_absorbed_by_an_opaque_piece_percent": 42, "daylight_through_a_10_nm_film_percent": 26, "width_of_hyperbolic_range_eV": 0.0, "absorption_of_a_small_sphere_in_water_um2_per_um3": {"400 to 700 nm": 20, "700 to 1350 nm": 5.4}, "mean_interband_ε2_from_800_to_2500_nm": 25}, "structure": {"cell": {"a": 7.598, "c": 4.171}, "sites": [["Ca", "3f", 0.4073, 0, 0], ["Pd", "1a", 0, 0, 0], ["Au", "2d", "1/3", "2/3", 0.5], ["Sn", "3g", 0.7525, 0, 0.5]], "relaxed_in": "r²SCAN", "starting_structure": "a calculated one, made by putting other elements into a structure from the Materials Project or the Crystallography Open Database and relaxing it with the learned potential PET-OMat"}, "ground_state": {"method": "r²SCAN", "program": "dft", "energy_above_hull_meV_per_atom": 21, "magnetic_order": "none"}, "notes_on_the_results": {"notes": ["The free electrons' plasma energy is 3.99 eV (3.9 across c and 4.1 along c). The mean ε₁ first rises through zero at 0.81 eV, but with an ε₂ of 32 that is too damped to count as a plasmon. The lowest zero that is sharp, or has little loss, is the plasmon at 12.39 eV.", "Up to 8 eV, the mean ε₂ of the transitions between bands has local peaks of 30 at 0.9 eV and 32 at 1.6 eV. It is already over 1 at 0.3 eV, the lowest energy that is looked at, so no onset is given. A clear window, in which it stays under 1 just above the plasmon, is looked for only where the plasmon lies under 5 eV.", "At 633 nm, by axis, ε is −11 + 27i across c and −0.95 + 7.7i along c. Depending on the polarisation, it reflects 67% across c and 41% along c, a contrast of 26 points.", "The absorption of a small sphere of it in water has no strong, clear peak between 0.5 and 5 eV, but rises to 77 μm² per μm³ by 5 eV. The sphere's plasmon needs ε₁ near −3.5 and a small ε₂.", "From 2.94 eV to 4.63 eV, ε₁ is negative for one polarisation and positive for another, and that is the widest of several such stretches. But to count as hyperbolic it has to be larger in size than ε₂ in both, and no such range is 0.05 eV wide. Within that stretch it comes nearest at 3.86 eV, where ε is −4.4 + 8.8i across c and 4.9 + 9.5i along c."]}, "run_times": {"this_property": ["r²SCAN single point with independent-particle optics (9 atoms, 396 k-points, 144 bands, k·p interpolation between the k-points): 1.9 min on 4 vCPUs (AMD EPYC)."]}}